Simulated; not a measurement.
{"formula": "ScAlF6", "space_group": "Fm-3m", "property": "Seebeck coefficient against doping and temperature", "of": {"carriers": "electrons"}, "method": {"name": "Boltzmann equation at a constant relaxation time, on r²SCAN's bands with spin–orbit coupling", "program": "The DFT code and BoltzTraP2 26.3.1", "known_error": "In our only tests with gaps over 1 eV in r²SCAN, on three oxides and TiCoSb, whose gaps reach 2.2 eV, it fell short of all 14 measured coefficients, typically by a third."}, "notes": ["BoltzTraP2 interpolated the bands from 54 k-points that symmetry leaves distinct, and misses further points near the edges by about 1 meV.", "Each mass is that of one parabolic band with as many electrons and the same conductivity or Seebeck coefficient.", "While one sign of carrier conducts, the coefficient depends on how the relaxation time changes with energy, and not on its length. The second set of values has scattering in proportion to the density of states, which in doped crystals missed measurements by more, nearly always falling short, and sometimes had the wrong sign.", "Doping only moves the Fermi level in the static crystal's bands, which is crude at 10²¹ per cm³. Phonon drag and polarons are left out, and whether the crystal can be so doped or so heated isn't calculated.", "The remaining notes are on the crystal's structure and ground state.", "The gap of a halide in r²SCAN is typically 25 to 35% too narrow, by our tests."], "caution": "Some of these results are doubtful; see the notes after them.", "values": {"net_doping_per_cm3": [1e+18, 1e+19, 1e+20, 1e+21], "seebeck_coefficient_microvolt_per_K": {"300 K": [-874, -676, -478, -279], "600 K": [-912, -713, -515, -316], "900 K": [-925, -726, -528, -328]}, "seebeck_coefficient_with_scattering_by_density_of_states_microvolt_per_K": {"300 K": [-842, -644, -446, -250], "600 K": [-897, -699, -500, -302], "900 K": [-917, -718, -520, -321]}, "conductivity_over_relaxation_time_1e18_per_ohm_m_s": {"300 K": [0.002, 0.02, 0.2, 2.0], "600 K": [0.0013, 0.013, 0.12, 1.2], "900 K": [0.00087, 0.0087, 0.087, 0.85]}, "fermi_level_above_the_conduction_band_bottom_eV": {"300 K": [-0.21, -0.15, -0.09, -0.03], "600 K": [-0.47, -0.35, -0.23, -0.11], "900 K": [-0.75, -0.57, -0.39, -0.21]}, "conductivity_mass_in_electron_masses": {"300 K": [14, 14, 14, 14], "600 K": [23, 23, 23, 23], "900 K": [32, 32, 32, 33]}, "seebeck_mass_in_electron_masses": {"300 K": [19, 19, 19, 19], "600 K": [13, 13, 13, 12], "900 K": [9.4, 9.4, 9.4, 9.2]}, "highest_power_factor_over_relaxation_time_1e10_W_per_m_K2_s": {"300 K": 15, "600 K": 12, "900 K": 9.2}, "doping_at_that_power_factor_per_cm3": {"300 K": 1e+21, "600 K": 1e+21, "900 K": 1e+21}, "seebeck_coefficient_at_that_power_factor_microvolt_per_K": {"300 K": -279, "600 K": -316, "900 K": -328}, "gap_of_these_bands_eV": 7.32}, "structure": {"cell": {"a": 7.626}, "sites": [["Sc", "4a", 0, 0, 0], ["Al", "4b", 0.5, 0.5, 0.5], ["F", "24e", 0.2636, 0, 0]], "relaxed_in": "r²SCAN", "starting_structure": "a calculated one, made by putting other elements into a structure from the Materials Project or the Crystallography Open Database and relaxing it with the learned potential PET-OMat"}, "ground_state": {"method": "r²SCAN", "program": "dft", "energy_above_hull_meV_per_atom": 0, "magnetic_order": "none"}, "notes_on_the_results": {"notes": ["The electrons are so heavy that they may hop rather than move in bands, which the calculation assumes.", "The bands have a gap of 7.32 eV, against a gap of 7.34 eV without spin–orbit coupling.", "Within 0.3 eV of their bottom, the conduction bands have minima at Γ (one valley, shared by 2 bands) and at Γ (one valley, 0.03 eV higher).", "The highest power factor is sought among the dopings of 10¹⁷ to 10²¹ per cm³ that give the coefficient the carriers' own sign, and leave the Fermi level within 0.5 eV of the gap. At 300, 600 and 900 K it is still rising at one of those limits."]}, "run_times": {"this_property": ["r²SCAN+SOC single point with band energies (8 atoms, 5×5×5 k-mesh, bands at 20 k-points): 10 s on 4 vCPUs (AMD EPYC).", "r²SCAN+SOC single point with band energies (8 atoms, 5×5×5 k-mesh, bands at 54 k-points): 5 s on 16 vCPUs (AMD EPYC).", "BoltzTraP2, band interpolation and Boltzmann transport (8 atoms, 12 bands, 54 irreducible k-points): 8 s on 4 vCPUs (AMD EPYC).", "BoltzTraP2, band interpolation and search for valleys (8 atoms, 12 bands, 54 irreducible k-points): 3 s on 4 vCPUs (AMD EPYC).", "Together these used 2.7 vCPU-minutes."]}}